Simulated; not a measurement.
{"formula": "CrSn2V3(PO4)6", "space_group": "P1", "property": "effective masses", "method": {"name": "r²SCAN+U without spin–orbit coupling or phonons, as the bare bands' conductivity masses, averaged over each edge's carriers at 300 K", "program": "The DFT code and BoltzTraP2 26.3.1"}, "notes": ["A carrier's mass is the harmonic mean over directions.", "The distance to the next band is the least at one k-point, among the states within 0.1 eV of the edge.", "A density-of-states mass is that of one band with both spins which would hold as many carriers.", "The moments are held in their order, which a real crystal may have lost at 300 K. Another order, even of nearly the same energy, can halve or double a heavy mass.", "Values are capped at 50 mₑ. A heavier mass is only rough, and the interpolation's noise can make it far too light.", "These masses can depend strongly on the U, and with the same U two codes differed by a quarter in one of our tests. Real carriers in such a crystal may hop as small polarons, which are left out.", "Coordinates of k are in the reciprocal axes of the conventional cell.", "The remaining notes are on the crystal's structure and ground state.", "In our tests on oxides, the gap in r²SCAN with a U missed measured ones by 0.5 eV on average, and was about as often too wide as too narrow.", "r²SCAN+U can choose the wrong magnetic order, or give one to a crystal that really has none.", "With a U, an order of the d orbitals can distort a crystal far more than it really does."], "caution": "Some of these results are doubtful; see the notes after them.", "structure": {"cell": {"a": 8.318, "b": 8.329, "c": 8.984, "alpha": 62.65, "beta": 62.52, "gamma": 60.16}, "sites": [["Cr", "1a", 0, 0, 0], ["Sn", "1a", 0.3596, 0.3649, 0.9131], ["Sn", "1a", 0.8699, 0.8585, 0.4042], ["V", "1a", 0.1994, 0.202, 0.4017], ["V", "1a", 0.498, 0.4999, 0.5044], ["V", "1a", 0.7019, 0.6998, 0.9019], ["P", "1a", 0.0994, 0.8125, 0.7128], ["P", "1a", 0.3113, 0.5976, 0.2074], ["P", "1a", 0.3767, 0.1002, 0.7107], ["P", "1a", 0.5942, 0.8862, 0.2092], ["P", "1a", 0.8117, 0.3766, 0.7126], ["P", "1a", 0.8846, 0.3103, 0.2117], ["O", "1a", 0.0729, 0.2352, 0.2545], ["O", "1a", 0.1222, 0.82, 0.8686], ["O", "1a", 0.1447, 0.8007, 0.1802], ["O", "1a", 0.1475, 0.967, 0.5416], ["O", "1a", 0.1897, 0.1218, 0.8646], ["O", "1a", 0.2408, 0.4443, 0.239], ["O", "1a", 0.2573, 0.6121, 0.6857], ["O", "1a", 0.3366, 0.5644, 0.3806], ["O", "1a", 0.3386, 0.155, 0.5369], ["O", "1a", 0.443, 0.0783, 0.2418], ["O", "1a", 0.4432, 0.2594, 0.6844], ["O", "1a", 0.4927, 0.592, 0.0521], ["O", "1a", 0.5361, 0.904, 0.7365], ["O", "1a", 0.5597, 0.7201, 0.3813], ["O", "1a", 0.5873, 0.869, 0.0521], ["O", "1a", 0.6098, 0.4448, 0.6888], ["O", "1a", 0.7149, 0.3417, 0.3825], ["O", "1a", 0.7981, 0.8755, 0.1825], ["O", "1a", 0.8152, 0.5317, 0.7538], ["O", "1a", 0.8255, 0.1867, 0.8627], ["O", "1a", 0.8749, 0.4888, 0.0562], ["O", "1a", 0.8763, 0.1431, 0.185], ["O", "1a", 0.9003, 0.8174, 0.7473], ["O", "1a", 0.9645, 0.3566, 0.5356]], "relaxed_in": "r²SCAN+U (U = 1 eV on Cr and 1 eV on V)", "starting_structure": "a calculated one from the Materials Project"}, "values": {"electron_mass_mₑ": 46, "electron_masses_by_direction_mₑ": {"at 18° from b": 37, "at 14° from the normal to the ab plane": 42, "at 19° from the normal to the bc plane": "over 50"}, "electron_density_of_states_mass_mₑ": 13, "effective_density_of_conduction_states_at_300_K_per_cm3": 1.2e+21, "conduction_bottom_at": "zone-boundary point k = (0.5, 0.5, 0)", "distance_to_the_next_conduction_band_of_its_spin_eV": 0.0, "distance_to_the_conduction_bottom_of_the_other_spin_eV": 0.98, "hole_mass_mₑ": 37, "hole_masses_by_direction_mₑ": {"at 7° from the normal to the bc plane": 25, "at 17° from [01−1]": 40, "at 13° from b": "over 50"}, "hole_density_of_states_mass_mₑ": 12, "effective_density_of_valence_states_at_300_K_per_cm3": 1e+21, "valence_top_at": "zone-boundary point k = (0.5, 0, 0)", "distance_to_the_next_valence_band_of_its_spin_eV": 0.0, "distance_to_the_valence_top_of_the_other_spin_eV": 1.39}, "ground_state": {"method": "r²SCAN+U", "program": "dft", "energy_above_hull_meV_per_atom": 54, "magnetic_order": "ferromagnetic", "kind_of_order_is_decided_in_this_method": false}, "notes_on_the_results": {"notes": ["Electrons, whose edge lies at the zone-boundary point k = (0.5, 0.5, 0): 36.7 mₑ at 18° from b, 41.6 at 14° from the normal to the ab plane and 70 at 19° from the normal to the bc plane, with a harmonic mean of 45.7. Their density-of-states mass, that of one band with both spins which would hold as many carriers as all their valleys do, is 13.2 mₑ. At the edge's own wavevector, the next band of its spin lies 0.06 eV higher. Among the states within 0.1 eV of the edge, that vertical distance falls to zero. The other spin's edge lies about 0.98 eV higher.", "Holes, whose edge lies at the zone-boundary point k = (0.5, 0, 0): 25.3 mₑ at 7° from the normal to the bc plane, 39.7 at 17° from [01−1] and 57 at 13° from b, with a harmonic mean of 36.5. Their density-of-states mass, that of one band with both spins which would hold as many carriers as all their valleys do, is 11.8 mₑ. At the edge's own wavevector, the next band of its spin lies 0.06 eV lower. Among the states within 0.1 eV of the edge, that vertical distance falls to zero. The other spin's edge lies about 1.39 eV lower.", "The gap of these bands, 0.37 eV, is well under HSE06's, 1.49, but HSE06 can overstate the gaps of such compounds, so either may be the nearer.", "The real crystal may be a metal, without these band edges.", "The remaining notes are on the crystal's structure and ground state.", "The crystal's relaxation began in space group R3 with 36 atoms in the primitive cell, and didn't keep that symmetry.", "The magnetic order is undecided, since the lowest states are too close to rank with confidence."], "on_the_method": {"known_error": "We have no test on magnets or on bands as narrow as its electrons' and holes', whose masses depend strongly on the functional and the U, and whose real carriers often hop as small polarons."}}, "run_times": {"this_property": ["r²SCAN+U single point with band energies, 4 runs (36 atoms, 96 k-points, spin-polarised): from 2.2 min (bands at 63 k-points) to 7.7 min (bands at 320 k-points) on 16 vCPUs (AMD EPYC), summing to 20 min.", "BoltzTraP2, band interpolation and Boltzmann transport (36 atoms, 6 bands, 146 irreducible k-points): 4 s on 4 vCPUs (AMD EPYC).", "Together these used 5.4 vCPU-hours."]}}